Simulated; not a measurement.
{"series": "Loss of L from NiCl2L as a neutral molecule, in the gas", "what_changes": "the ligand L", "about": "These values are gathered from the members' own records, and the series may have further members that aren't given here. A pair of members is compared in the methods that have both. The methods disagree on it if two put it in opposite orders, each by more than any stated margin, and it's otherwise too close to tell if one is within that margin. Signs are counted likewise. A percentage is null where the mean size is within the margin. Agreement between methods doesn't show that they're right.", "quantities": [{"quantity": "the reaction's enthalpy at 298 K, in kJ/mol", "methods_and_checks": ["Single points, in Gaussian bases, on PBE0-D3(BJ) structures, with shared vibrational and spin–orbit terms. CCSD(T) is in a triple-zeta basis, with MP2's correction to quadruple zeta. A member may never have been made. The check that follows covers only the members that are marked as within it. On 25 measured binding enthalpies of neutral ligands (mostly CO on transition metals, and amines and ethers on group 13), ωB97M-V is off by a mean of 13 kJ/mol (12%), and misses the marks that were set beforehand."], "members": [{"member": "NiCl2(cod) (L = cod, 1,5-cyclooctadiene)", "note": "The methods disagree on the spin of NiCl2(cod): the singlet is lower in ωB97M(2). Every value is for the triplet. The DFT code warned of NiCl2 in CCSD(T) (reference not lowest), so that method's value is less sure.", "ωB97M-V": 121.3, "PBE0-D3(BJ)": 120.2, "r²SCAN-D4": 131.7, "ωB97M(2)": 133.0, "CCSD(T)": 134.1}, {"member": "NiCl2(C2H4) (L = C2H4, ethylene)", "note": "It's within the check. The DFT code warned of NiCl2 in CCSD(T) (reference not lowest), so that method's value is less sure.", "ωB97M-V": 57.8, "PBE0-D3(BJ)": 61.1, "r²SCAN-D4": 66.3, "ωB97M(2)": 65.4, "CCSD(T)": 61.3}, {"member": "NiCl2(CO) (L = CO, carbonyl)", "note": "It's within the check. The methods disagree on the spin of NiCl2(CO): the broken-symmetry singlet (a mixture of spins, with ⟨S²⟩ = 0.57 in ωB97M-V) is lower in ωB97M(2). Every value is for the triplet. The DFT code warned of NiCl2 in CCSD(T) (reference not lowest), so that method's value is less sure.", "ωB97M-V": 46.1, "PBE0-D3(BJ)": 59.3, "r²SCAN-D4": 74.9, "ωB97M(2)": 62.1, "CCSD(T)": 51.4}, {"member": "NiCl2(PH3) (L = PH3, phosphine)", "note": "It's within the check. The methods disagree on the spin of NiCl2(PH3): the broken-symmetry singlet (a mixture of spins, with ⟨S²⟩ = 0.56 in ωB97M-V) is lower in ωB97M(2). Every value is for the triplet. The DFT code warned of NiCl2 in CCSD(T) (reference not lowest), so that method's value is less sure.", "ωB97M-V": 75.3, "PBE0-D3(BJ)": 84.3, "r²SCAN-D4": 87.5, "ωB97M(2)": 86.3, "CCSD(T)": 74.6}, {"member": "NiCl2(AsH3) (L = AsH3, arsine)", "note": "It's within the check. The DFT code warned of NiCl2 in CCSD(T) (reference not lowest), so that method's value is less sure.", "ωB97M-V": 59.2, "PBE0-D3(BJ)": 66.1, "r²SCAN-D4": 64.6, "ωB97M(2)": 70.3, "CCSD(T)": 59.0}, {"member": "NiCl2(NH3) (L = NH3, ammine)", "note": "It's within the check. The DFT code warned of NiCl2 in CCSD(T) (reference not lowest), so that method's value is less sure.", "ωB97M-V": 116.6, "PBE0-D3(BJ)": 117.9, "r²SCAN-D4": 116.3, "ωB97M(2)": 118.3, "CCSD(T)": 118.4}, {"member": "NiCl2(NH2Me) (L = NH2Me, methylamine)", "note": "It's within the check. The DFT code warned of NiCl2 in CCSD(T) (reference not lowest), so that method's value is less sure.", "ωB97M-V": 130.8, "PBE0-D3(BJ)": 131.5, "r²SCAN-D4": 131.8, "ωB97M(2)": 134.8, "CCSD(T)": 137.7}, {"member": "NiCl2(NHMe2) (L = NHMe2, dimethylamine)", "note": "It's within the check. The DFT code warned of NiCl2 in CCSD(T) (reference not lowest), so that method's value is less sure.", "ωB97M-V": 137.8, "PBE0-D3(BJ)": 137.3, "r²SCAN-D4": 138.5, "ωB97M(2)": 143.6, "CCSD(T)": 149.8}, {"member": "NiCl2(NMe3) (L = NMe3, trimethylamine)", "note": "It's within the check. The DFT code warned of NiCl2 in CCSD(T) (reference not lowest), so that method's value is less sure.", "ωB97M-V": 133.6, "PBE0-D3(BJ)": 130.5, "r²SCAN-D4": 131.8, "ωB97M(2)": 140.0, "CCSD(T)": 148.5}, {"member": "NiCl2(py) (L = py, pyridine)", "note": "It's within the check. The DFT code warned of NiCl2 in CCSD(T) (reference not lowest), so that method's value is less sure.", "ωB97M-V": 134.8, "PBE0-D3(BJ)": 135.3, "r²SCAN-D4": 133.5, "ωB97M(2)": 138.2, "CCSD(T)": 141.5}, {"member": "NiCl2(NCMe) (L = NCMe, acetonitrile)", "note": "It's within the check. The DFT code warned of NiCl2 in CCSD(T) (reference not lowest), so that method's value is less sure.", "ωB97M-V": 86.2, "PBE0-D3(BJ)": 89.1, "r²SCAN-D4": 91.3, "ωB97M(2)": 89.4, "CCSD(T)": 90.2}, {"member": "NiCl2(tmeda) (L = tmeda, tetramethylethylenediamine)", "note": "ωB97M-V's reaction energy is 26 kJ/mol below CCSD(T)'s 269 (both electronic), so the main value is unsure. The DFT code warned of NiCl2 in CCSD(T) (reference not lowest), so that method's value is less sure.", "ωB97M-V": 231.9, "PBE0-D3(BJ)": 224.5, "r²SCAN-D4": 224.0, "ωB97M(2)": 241.2, "CCSD(T)": 258.0}, {"member": "NiCl2(OH2) (L = OH2, aqua)", "note": "It's within the check. The DFT code warned of NiCl2 in CCSD(T) (reference not lowest), so that method's value is less sure.", "ωB97M-V": 77.3, "PBE0-D3(BJ)": 74.3, "r²SCAN-D4": 74.2, "ωB97M(2)": 74.4, "CCSD(T)": 76.4}, {"member": "NiCl2(OMe2) (L = OMe2, dimethyl ether)", "note": "It's within the check. The DFT code warned of NiCl2 in CCSD(T) (reference not lowest), so that method's value is less sure.", "ωB97M-V": 87.4, "PBE0-D3(BJ)": 81.4, "r²SCAN-D4": 79.2, "ωB97M(2)": 85.6, "CCSD(T)": 93.5}, {"member": "NiCl2(thf) (L = thf, tetrahydrofuran)", "note": "It's within the check. The DFT code warned of NiCl2 in CCSD(T) (reference not lowest), so that method's value is less sure.", "ωB97M-V": 100.7, "PBE0-D3(BJ)": 94.5, "r²SCAN-D4": 93.7, "ωB97M(2)": 99.6, "CCSD(T)": 107.8}, {"member": "NiCl2(SMe2) (L = SMe2, dimethyl sulfide)", "note": "It's within the check. The DFT code warned of NiCl2 in CCSD(T) (reference not lowest), so that method's value is less sure.", "ωB97M-V": 105.1, "PBE0-D3(BJ)": 111.0, "r²SCAN-D4": 114.0, "ωB97M(2)": 111.8, "CCSD(T)": 105.8}], "agreement": {"margin": 4.0, "all methods": {"on_each_member's_sign": {"agree": 16, "disagree": 0}, "on_each_pair's_order": {"agree": 100, "disagree": 4, "too_close_to_tell": 16}}, "PBE0-D3(BJ) against ωB97M-V": {"on_each_member's_sign": {"agree": 16, "disagree": 0}, "on_each_pair's_order": {"agree": 110, "disagree": 0, "too_close_to_tell": 10}, "mean_difference": 1.02, "mean_absolute_difference_as_percent_of_the_mean_size": 4.2, "mean_absolute_difference_in_changes_between_members_as_percent_of_their_mean_size": 13.7}, "r²SCAN-D4 against ωB97M-V": {"on_each_member's_sign": {"agree": 16, "disagree": 0}, "on_each_pair's_order": {"agree": 103, "disagree": 3, "too_close_to_tell": 14}, "mean_difference": 3.21, "mean_absolute_difference_as_percent_of_the_mean_size": 6.5, "mean_absolute_difference_in_changes_between_members_as_percent_of_their_mean_size": 21.2}, "ωB97M(2) against ωB97M-V": {"on_each_member's_sign": {"agree": 16, "disagree": 0}, "on_each_pair's_order": {"agree": 108, "disagree": 0, "too_close_to_tell": 12}, "mean_difference": 5.76, "mean_absolute_difference_as_percent_of_the_mean_size": 6.1, "mean_absolute_difference_in_changes_between_members_as_percent_of_their_mean_size": 12.9}, "CCSD(T) against ωB97M-V": {"on_each_member's_sign": {"agree": 16, "disagree": 0}, "on_each_pair's_order": {"agree": 110, "disagree": 0, "too_close_to_tell": 10}, "mean_difference": 6.63, "mean_absolute_difference_as_percent_of_the_mean_size": 6.4, "mean_absolute_difference_in_changes_between_members_as_percent_of_their_mean_size": 15.7}}}, {"quantity": "the length of the bond that breaks, in Å", "methods_and_checks": ["Relaxed in PBE0-D3(BJ), in the DFT code. On 33 measured gas-phase bond lengths, PBE0-D3(BJ) is off by a mean of 0.009 Å (0.5%), and passes the marks that were set beforehand."], "members": [{"member": "NiCl2(CO) (L = CO, carbonyl)", "PBE0-D3(BJ)": 1.959}, {"member": "NiCl2(PH3) (L = PH3, phosphine)", "PBE0-D3(BJ)": 2.315}, {"member": "NiCl2(AsH3) (L = AsH3, arsine)", "PBE0-D3(BJ)": 2.432}, {"member": "NiCl2(NH3) (L = NH3, ammine)", "PBE0-D3(BJ)": 2.024}, {"member": "NiCl2(NH2Me) (L = NH2Me, methylamine)", "PBE0-D3(BJ)": 2.018}, {"member": "NiCl2(NHMe2) (L = NHMe2, dimethylamine)", "PBE0-D3(BJ)": 2.024}, {"member": "NiCl2(NMe3) (L = NMe3, trimethylamine)", "PBE0-D3(BJ)": 2.042}, {"member": "NiCl2(py) (L = py, pyridine)", "PBE0-D3(BJ)": 2.004}, {"member": "NiCl2(NCMe) (L = NCMe, acetonitrile)", "PBE0-D3(BJ)": 1.965}, {"member": "NiCl2(OH2) (L = OH2, aqua)", "PBE0-D3(BJ)": 2.021}, {"member": "NiCl2(OMe2) (L = OMe2, dimethyl ether)", "PBE0-D3(BJ)": 2.02}, {"member": "NiCl2(thf) (L = thf, tetrahydrofuran)", "PBE0-D3(BJ)": 1.989}, {"member": "NiCl2(SMe2) (L = SMe2, dimethyl sulfide)", "PBE0-D3(BJ)": 2.313}]}]}